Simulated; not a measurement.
{"material": "amorphous SiO₂/largely crystalline HfO₂ with an oxide layer of Mg, at 10.9×10¹⁴ cations/cm²", "family": "thinner and thicker dipole layers between amorphous silica and largely crystalline hafnia", "design": {"dopant": "Mg", "codopant": null, "share": 50, "cations": 12}, "added_cations_1e14_per_cm2": {"Mg": 10.88}, "method": "Learned potentials made this structure. NEP89 quenched the two films, and PET-MAD relaxed them, and then, with every mass set to 25 u, melted the middle of the stack at 5000 K, held it at 3200 K for 4.5 ps, cooled it to 1400 K in 9 ps and then to 100 K, and relaxed it. r²SCAN at 500 eV (PAW, Γ point, dipole correction) then relaxed it for up to 12 steps, towards 0.12 eV/Å. Atoms tagged 0 stayed where the potentials put them, and those tagged 2 moved as one body. The undoped stacks' and crystalline oxides' values were calculated beforehand in the DFT code, with the same PAW files. A threshold shift is the vacuum step of a blank, which is the same stack with a layer of HfO₂, less this stack's. The blank's layer has as many cations as this one. What HSE06 adds to the blank is taken from a blank with eight. No cell was tested for whether bonds still join the silica to the hafnia.", "check_against_measurements": "At this dose the method failed its check. With La, Al and Y, mean shifts from the blank were 0.37 V off, where predicting no shift gives 0.29, though the three came out in the measured order. From the stack with no layer, which wasn't the check's zero, they were 0.20 V off. The measured values were interpolated or scaled from other doses, and the other elements and quantities are unchecked at this one. Measured with Mg alone, in other stacks: −0.2 V (Ritzenthaler et al., ICICDT 2015) and −0.5 V (Sato et al., VLSI Symposium 2008), both at unknown doses.", "limits": "There is no silicon channel, gate metal or fixed charge, and the layer was put at the interface by hand. The potentials have no explicit long-range electrostatics. PET-MAD's energies favour large dipoles more than r²SCAN's do, so it probably exaggerates differences between layers. The slab's free faces can set its gap. The melt's height is fixed by an assumed volume for each oxide, which the added thickness mostly repeats.", "note": "This is one small glass. Its step scatters from glass to glass by 0.6 to 1.2 V, depending on the layer, so only the mean of many is a prediction. A state's shares are as the DFT code divides it among the atoms, and another division would give other shares.", "zero_of_the_shifts": "The blank only adds HfO₂ to HfO₂, which should shift nothing, yet its vacuum step lies 0.41 ± 0.05 V from that of the stack with no layer, for an unknown cause. So the zero of these shifts is unsure by about that much, and those from the blank were mostly more negative than the measured ones.", "threshold_shift_of_all_cells_V": {"mean": -0.498, "standard_error": 0.091, "cells": 128, "mean_from_the_stack_with_no_layer": -0.088}, "r2SCAN": {"vacuum_step_hafnia_less_silica_eV": -1.548, "slab_gap_eV": 4.358, "highest_filled_state_shares": {"O": 0.94, "Si": 0.0, "Hf": 0.02, "Mg": 0.04}, "lowest_empty_state_shares": {"O": 0.4, "Si": 0.0, "Hf": 0.59, "Mg": 0.01}, "threshold_shift_V": -0.281, "largest_force_left_eV_per_angstrom": 0.071, "dopants": {"Mg": {"effective_coordination_number": 4.4, "oxygen_bond_angstrom": 2.031, "share_of_its_oxygens_on_Si": 0.47, "share_of_its_oxygens_on_Hf": 0.71}}, "Si_O_Si_bridges": 40, "oxygens_on_one_Si": 16, "O_O_bonds": 0}, "structure_from_the_learned_potentials": {"cell_angstrom": [10.5, 10.5, 29.0], "elements": "O Si O O O O Si O O O Si O O O Si O O Si O Si O Si O O O Si O Si Si O Si Si O O O O Si O O O O O Si O O O O O Si Si Si Si O O O O O O O O Si O O Si Si Si O O Si O Si O O Hf O Hf Hf Hf Hf O Hf O Hf Hf O O Hf O Hf O Hf O Hf O O Hf O O O Hf O Hf O O O O O O O O O O Hf O O O O O O O O O O O Hf Hf Hf O Hf O O Hf O O O O Hf O Hf O Hf O O O O Mg O O Mg Mg Mg O Mg O Mg O O Mg Mg O O Mg O O O Mg Mg Mg", "tags": "010100001001101001000101011101000010001111011110110101011011111010010011112211221221121212112222111112212221122121222111122212211112121112222121111111111111111111111111", "positions_angstrom": [[2.121, 7.28, 5.223], [6.276, 8.68, 9.958], [10.264, 1.556, 7.958], [3.081, 3.616, 12.226], [2.691, 8.242, 7.712], [8.355, 8.876, 6.777], [4.831, 10.38, 6.106], [0.05, 10.174, 5.997], [5.614, 1.124, 11.128], [6.27, 8.581, 8.345], [0.687, 0.964, 6.734], [0.606, 10.175, 13.316], [1.032, 2.8, 10.201], [10.127, 7.461, 5.594], [10.489, 8.718, 13.137], [0.096, 8.623, 8.01], [5.405, 4.219, 6.372], [6.035, 5.625, 10.027], [1.073, 3.748, 7.562], [0.381, 2.865, 8.717], [3.674, 9.359, 5.528], [8.362, 3.467, 10.043], [3.021, 3.514, 5.7], [7.358, 9.807, 10.468], [0.8, 4.905, 5.239], [3.868, 4.982, 12.172], [6.047, 4.286, 18.13], [4.058, 1.545, 15.418], [0.868, 6.426, 5.806], [5.0, 4.975, 11.032], [1.425, 3.586, 5.987], [3.498, 0.993, 8.329], [4.831, 1.484, 5.632], [4.603, 10.494, 7.699], [7.781, 1.96, 9.991], [6.742, 6.724, 6.615], [9.913, 8.779, 6.547], [4.023, 2.496, 7.931], [3.321, 0.747, 9.91], [0.655, 5.193, 11.442], [6.435, 9.528, 13.995], [5.033, 5.571, 16.034], [6.857, 8.356, 6.859], [3.684, 7.631, 14.898], [0.679, 7.803, 12.008], [9.496, 3.721, 8.949], [6.504, 7.136, 10.442], [1.055, 6.288, 7.425], [1.455, 6.598, 11.302], [4.005, 5.996, 14.85], [1.317, 7.613, 8.315], [7.953, 9.05, 14.269], [0.813, 2.128, 5.584], [8.846, 8.698, 12.951], [2.126, 0.716, 7.477], [3.616, 0.131, 12.517], [0.521, 2.706, 12.841], [6.137, 9.443, 5.863], [7.32, 4.66, 9.993], [1.562, 7.113, 9.793], [4.325, 0.146, 11.069], [7.981, 2.836, 14.84], [2.9, 6.311, 11.937], [5.452, 5.758, 6.986], [7.212, 0.846, 11.051], [3.242, 7.932, 6.194], [4.287, 6.706, 6.379], [4.843, 9.165, 10.592], [4.372, 2.923, 6.388], [5.309, 5.519, 8.592], [0.402, 3.607, 11.51], [9.41, 4.326, 18.176], [7.571, 1.882, 19.877], [7.79, 5.631, 18.43], [2.536, 3.284, 21.756], [4.286, 4.699, 22.242], [2.66, 3.356, 19.548], [9.411, 3.123, 19.711], [4.286, 9.946, 22.256], [6.04, 5.811, 21.962], [5.996, 8.304, 19.534], [9.534, 3.281, 21.76], [0.786, 4.696, 22.242], [2.547, 8.35, 19.691], [0.437, 4.84, 16.142], [2.535, 0.559, 21.96], [9.518, 8.214, 19.668], [4.284, 8.572, 23.727], [6.308, 3.371, 16.152], [7.782, 3.323, 23.715], [1.899, 3.402, 16.269], [2.639, 2.038, 14.767], [9.536, 2.03, 23.344], [2.535, 8.533, 21.772], [4.282, 3.327, 23.713], [0.787, 9.944, 22.256], [0.194, 7.805, 14.503], [9.354, 6.974, 17.848], [0.758, 9.818, 19.999], [9.948, 8.322, 16.388], [4.303, 9.59, 20.191], [7.788, 4.696, 22.245], [0.785, 6.131, 23.773], [4.293, 1.959, 19.471], [4.286, 0.888, 23.772], [6.033, 3.286, 21.758], [6.033, 8.534, 21.772], [0.845, 7.19, 19.614], [7.814, 7.129, 19.917], [0.786, 0.886, 23.774], [0.788, 3.325, 23.713], [0.773, 4.025, 20.101], [2.536, 7.278, 23.351], [0.235, 2.276, 15.983], [7.791, 6.13, 23.776], [9.536, 0.553, 21.964], [6.038, 0.559, 21.962], [1.888, 2.052, 18.135], [0.799, 9.964, 16.315], [4.313, 4.48, 20.114], [9.398, 9.538, 18.012], [9.537, 5.809, 21.958], [9.534, 8.53, 21.771], [4.286, 6.132, 23.771], [5.918, 3.062, 19.706], [7.784, 9.944, 22.258], [6.036, 2.034, 23.343], [9.204, 3.592, 11.462], [0.826, 0.339, 18.152], [7.757, 4.425, 20.136], [7.667, 4.979, 16.337], [2.537, 2.035, 23.341], [4.176, 2.641, 16.642], [2.534, 5.811, 21.957], [4.118, 7.238, 19.214], [2.657, 9.682, 18.133], [7.818, 0.46, 18.474], [7.786, 0.885, 23.777], [9.537, 7.277, 23.351], [0.786, 8.572, 23.727], [6.038, 7.28, 23.353], [6.325, 7.005, 17.908], [7.781, 8.571, 23.729], [8.725, 10.281, 15.073], [8.058, 7.842, 15.376], [0.129, 0.663, 14.91], [2.68, 5.083, 15.022], [2.546, 4.661, 17.981], [9.327, 3.721, 16.175], [2.589, 8.918, 16.256], [7.122, 1.021, 14.338], [3.929, 10.429, 15.637], [4.481, 5.621, 18.118], [9.72, 1.472, 18.643], [8.975, 2.626, 13.154], [4.735, 5.5, 13.487], [5.456, 1.951, 14.677], [6.687, 6.65, 16.009], [1.21, 6.294, 15.159], [6.082, 9.866, 18.228], [6.971, 1.89, 17.264], [4.306, 0.25, 18.541], [7.858, 9.665, 20.117], [7.885, 1.149, 12.487], [1.263, 7.422, 16.805], [4.458, 9.396, 13.971], [2.424, 1.887, 12.825], [0.669, 5.814, 18.015]]}, "structure_after_r2SCAN": {"cell_angstrom": [10.5, 10.5, 29.0], "elements": "O Si O O O O Si O O O Si O O O Si O O Si O Si O Si O O O Si O Si Si O Si Si O O O O Si O O O O O Si O O O O O Si Si Si Si O O O O O O O O Si O O Si Si Si O O Si O Si O O Hf O Hf Hf Hf Hf O Hf O Hf Hf O O Hf O Hf O Hf O Hf O O Hf O O O Hf O Hf O O O O O O O O O O Hf O O O O O O O O O O O Hf Hf Hf O Hf O O Hf O O O O Hf O Hf O Hf O O O O Mg O O Mg Mg Mg O Mg O Mg O O Mg Mg O O Mg O O O Mg Mg Mg", "tags": "010100001001101001000101011101000010001111011110110101011011111010010011112211221221121212112222111112212221122121222111122212211112121112222121111111111111111111111111", "positions_angstrom": [[2.121, 7.28, 5.223], [6.264, 8.658, 9.957], [10.264, 1.556, 7.958], [3.071, 3.563, 12.223], [2.691, 8.242, 7.712], [8.355, 8.876, 6.777], [4.831, 10.38, 6.106], [0.05, 10.174, 5.997], [5.598, 1.071, 11.189], [6.27, 8.581, 8.345], [0.687, 0.964, 6.734], [0.521, 9.958, 13.504], [1.025, 2.76, 10.197], [10.127, 7.461, 5.594], [10.427, 8.5, 13.285], [0.096, 8.623, 8.01], [5.405, 4.219, 6.372], [6.032, 5.606, 10.034], [1.073, 3.748, 7.562], [0.381, 2.865, 8.717], [3.674, 9.359, 5.528], [8.355, 3.441, 10.071], [3.021, 3.514, 5.7], [7.349, 9.777, 10.47], [0.8, 4.905, 5.239], [3.856, 4.932, 12.181], [6.006, 3.965, 18.279], [4.029, 1.316, 15.517], [0.868, 6.426, 5.806], [5.008, 4.967, 11.063], [1.425, 3.586, 5.987], [3.498, 0.993, 8.329], [4.831, 1.484, 5.632], [4.603, 10.494, 7.699], [7.743, 1.943, 10.023], [6.742, 6.724, 6.615], [9.913, 8.779, 6.547], [4.023, 2.496, 7.931], [3.33, 0.734, 9.913], [0.645, 5.133, 11.399], [6.38, 9.321, 14.084], [5.023, 5.289, 16.116], [6.857, 8.356, 6.859], [3.623, 7.383, 15.041], [0.63, 7.668, 12.102], [9.485, 3.701, 8.971], [6.495, 7.118, 10.441], [1.055, 6.288, 7.425], [1.434, 6.546, 11.305], [3.98, 5.757, 14.957], [1.317, 7.613, 8.315], [7.88, 8.828, 14.419], [0.813, 2.128, 5.584], [8.784, 8.458, 13.115], [2.126, 0.716, 7.477], [3.586, 0.047, 12.534], [0.538, 2.66, 12.853], [6.137, 9.443, 5.863], [7.325, 4.647, 10.014], [1.524, 7.141, 9.817], [4.302, 0.102, 11.086], [7.976, 2.618, 14.925], [2.888, 6.256, 11.928], [5.452, 5.758, 6.986], [7.195, 0.804, 11.069], [3.242, 7.932, 6.194], [4.287, 6.706, 6.379], [4.829, 9.136, 10.58], [4.372, 2.923, 6.388], [5.309, 5.519, 8.592], [0.405, 3.55, 11.515], [9.38, 3.993, 18.334], [7.509, 1.521, 20.03], [7.754, 5.291, 18.596], [2.494, 2.872, 21.928], [4.244, 4.286, 22.414], [2.618, 3.013, 19.696], [9.368, 2.784, 19.868], [4.244, 9.534, 22.427], [5.998, 5.398, 22.134], [5.965, 7.963, 19.694], [9.493, 2.869, 21.932], [0.744, 4.284, 22.414], [2.505, 7.99, 19.848], [0.425, 4.591, 16.287], [2.494, 0.146, 22.131], [9.467, 7.862, 19.825], [4.243, 8.16, 23.899], [6.303, 3.07, 16.297], [7.74, 2.911, 23.887], [1.882, 3.14, 16.397], [2.656, 1.888, 14.836], [9.495, 1.618, 23.516], [2.493, 8.12, 21.944], [4.24, 2.914, 23.885], [0.745, 9.532, 22.427], [0.152, 7.552, 14.634], [9.304, 6.655, 17.997], [0.732, 9.451, 20.179], [9.903, 8.016, 16.544], [4.262, 9.217, 20.361], [7.746, 4.284, 22.417], [0.744, 5.718, 23.945], [4.261, 1.618, 19.623], [4.244, 0.475, 23.944], [5.991, 2.874, 21.93], [5.992, 8.122, 21.944], [0.805, 6.841, 19.76], [7.78, 6.759, 20.092], [0.745, 0.474, 23.946], [0.747, 2.913, 23.885], [0.734, 3.644, 20.28], [2.494, 6.865, 23.523], [0.234, 2.034, 16.094], [7.75, 5.718, 23.948], [9.494, 0.141, 22.136], [5.996, 0.147, 22.134], [1.854, 1.705, 18.295], [0.723, 9.69, 16.482], [4.275, 4.114, 20.286], [9.366, 9.209, 18.179], [9.495, 5.396, 22.13], [9.492, 8.118, 21.942], [4.244, 5.719, 23.943], [5.876, 2.728, 19.866], [7.743, 9.532, 22.429], [5.994, 1.622, 23.514], [9.202, 3.521, 11.493], [0.799, -0.006, 18.34], [7.71, 4.06, 20.298], [7.645, 4.695, 16.504], [2.495, 1.623, 23.513], [4.151, 2.36, 16.783], [2.493, 5.398, 22.129], [4.072, 6.881, 19.372], [2.627, 9.343, 18.287], [7.784, 0.132, 18.627], [7.744, 0.473, 23.949], [9.496, 6.864, 23.523], [0.744, 8.16, 23.899], [5.996, 6.867, 23.525], [6.285, 6.685, 18.072], [7.739, 8.158, 23.901], [8.626, 10.074, 15.208], [7.996, 7.623, 15.536], [0.01, 0.393, 15.104], [2.671, 4.825, 15.152], [2.514, 4.335, 18.14], [9.315, 3.458, 16.305], [2.54, 8.669, 16.37], [7.116, 0.825, 14.342], [3.839, 10.202, 15.693], [4.443, 5.289, 18.242], [9.695, 1.127, 18.836], [8.987, 2.513, 13.199], [4.674, 5.382, 13.543], [5.446, 1.704, 14.803], [6.67, 6.375, 16.167], [1.205, 6.045, 15.295], [6.042, 9.546, 18.409], [7.002, 1.592, 17.398], [4.264, -0.1, 18.738], [7.819, 9.296, 20.273], [7.884, 1.052, 12.509], [1.219, 7.152, 16.954], [4.397, 9.21, 14.026], [2.435, 1.85, 12.894], [0.634, 5.517, 18.141]]}, "run_times": ["melt and quench of 2 cells with the learned potential PET-MAD, 64 runs (168 atoms): 2,048 to 5,435 s each on 4 vCPUs (AMD EPYC, Intel Xeon).", "r²SCAN relaxation, 128 runs (168 atoms): 111 to 1,016 s each on 16 vCPUs (AMD EPYC, Intel Xeon).", "HSE06 single point, 4 runs (168 atoms): 385 to 671 s each on 16 vCPUs (AMD EPYC, Intel Xeon)."]}